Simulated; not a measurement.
{"formula": "MoNi2Pd5", "space_group": "Pbam", "property": "Bader charges", "method": {"name": "r²SCAN, with Bader's analysis of the density", "program": "our DFT code", "known_error": "In our tests on over 100 crystals, our DFT code's and VASP's mean charges of an element differed by 0.01 e in the median, and by about 0.3 e at most, in perchlorates, where our DFT code's match a calculation with all the electrons."}, "notes": ["Sites are numbered by element in the order of the structure's list, and are given only where an element's atoms differ by 0.05 e or more.", "A Bader charge is not an oxidation state: in a salt it's usually smaller, and in an alloy it also counts how the atoms share the space.", "Our own script averages the atoms' charges, and gives any maximum of the density on a bond between two like atoms of a non-metal or metalloid to those atoms.", "Electrons between the atoms, as in an electride, count as an atom's unless the density has a maximum there."], "structure": {"cell": {"a": 5.419, "b": 10.813, "c": 3.785}, "sites": [["Mo", "2a", 0, 0, 0], ["Ni", "4h", 0.2419, 0.1184, 0.5], ["Pd", "2c", 0, 0.5, 0], ["Pd", "4g", 0.0071, 0.2446, 0], ["Pd", "4h", 0.2464, 0.878, 0.5]], "relaxed_in": "r²SCAN", "starting_structure": "a calculated one from the Alexandria database"}, "values": {"mean_charges_e": {"Mo": 1.02, "Ni": 0.11, "Pd": -0.25}, "charges_of_unlike_sites_e": {"Pd1": -0.28, "Pd2": -0.22, "Pd3": -0.27}, "mean_basin_volumes_Å3": {"Mo": 13.0, "Ni": 11.3, "Pd": 15.1}}, "ground_state": {"method": "r²SCAN", "program": "our DFT code", "energy_above_hull_meV_per_atom": 72, "magnetic_order": "none"}, "run_times": {"this_property": ["Our DFT code, r²SCAN single point with Bader charges (16 atoms, 420 k-points): 17 s on 16 vCPUs (AMD EPYC)."]}}